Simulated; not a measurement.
{"formula": "FeCr2Se4", "space_group": "C2/m", "property": "refractive index and optical absorption", "method": {"name": "r²SCAN by independent particles, moved to HSE06's gap, without excitons, local fields, phonons or spin–orbit coupling", "program": "dft", "known_error": "We have no test on magnets, and in our tests on 54 other crystals with direct gaps over 1.2 eV, it missed the refractive index measured below the gap by 3% on average."}, "notes": ["HSE06 can open a false gap in a magnetic chalcogenide, pnictide or intermetallic compound of V, Cr, Fe, Co or Ni that is really a metal, or make a real gap far too wide: in one of our tests three times the measured one.", "The onsets share the error of HSE06's gap. In our tests on 44 magnetic insulators of 3d metals, HSE06 missed the measured gap, mostly an edge of absorption, by 0.7 eV on average, and was usually too wide.", "The remaining notes are on the crystal's structure and ground state.", "r²SCAN's large moments can open a gap in a chalcogenide or pnictide of Fe, Co or Ni that is really a metal, as FeSe is, though a real gap may also be over twice as wide.", "r²SCAN can choose the wrong magnetic order, or give one to a crystal that really has none."], "caution": "Some of these results are doubtful; see the notes after them.", "structure": {"cell": {"a": 13.467, "b": 3.65, "c": 6.291, "beta": 118.43}, "sites": [["Fe", "2a", 0, 0, 0], ["Cr", "4i", 0.2563, 0, 0.2374], ["Se", "4i", 0.1228, 0, 0.7908], ["Se", "4i", 0.3643, 0, 0.7029]], "relaxed_in": "r²SCAN", "starting_structure": "a calculated one from the Materials Project"}, "values": {"refractive_index_at_long_wavelengths": 3.48, "electronic_permittivity": 12.1, "refractive_index_at_589_nm": 4.55, "refractive_index_at_589_nm_by_polarisation": {"nearly perpendicular to the ab plane": 4.39, "at 4° from a": 4.53, "along b": 4.71}, "birefringence_at_long_wavelengths": 0.206, "birefringence_at_589_nm": 0.324, "abbe_number": null, "onset_of_direct_absorption_at_1_per_μm_eV": 1.5, "onset_above_band_gap_eV": 0.22, "onset_of_direct_absorption_at_10_per_μm_eV": 1.53, "direct_absorption_at_589_nm_per_μm": 17, "efficiency_of_an_ideal_solar_cell_0.5_μm_thick_by_direct_absorption_percent": 26.1}, "ground_state": {"method": "r²SCAN", "program": "dft", "energy_above_hull_meV_per_atom": 23, "magnetic_order": "antiferromagnetic"}, "notes_on_the_results": {"notes": ["Every transition is moved up by 0.91 eV, which makes the least direct gap 1.50 eV, as in HSE06. The band gap in HSE06 is 1.28 eV, and without phonons nothing is absorbed between the two. The spectrum's run in the DFT code moved the transitions up by 0.94 eV, and our own script moved them from there to HSE06's direct gap, keeping their dipoles and finding the change in ε₁ by the Kramers–Kronig relation.", "The transition across r²SCAN's least direct gap is weak: its Kane energy 2|p|²/m is 0.10 eV, as a mean over polarisations. No transition at that point up to 3.0 eV higher has a mean Kane energy of 1 eV. But absorption is strong just above that gap, so the transition across the least direct gap doesn't describe the edge.", "The polarisations' onsets lie close together: their spread, from where one reaches 1 per μm to where all do, is 0.05 eV.", "Up to 8 eV, the mean ε₂, smoothed, has peaks of 4.9 at 1.6 eV and 14 at 2.4 eV.", "Light of 589 nm lies above the direct gap, so the index there is the real part of a complex one, which we haven't tested and which can change fast with the wavelength. The mean index doesn't rise from 656 nm to 486, where it is 4.20 and 3.60, so it has no Abbe number.", "The mean indices, the absorption, its onsets and the efficiency are from n and k averaged over the three principal polarisations, whose permittivities are the eigenvalues of the complex tensor. The electronic permittivity is the mean of those eigenvalues in the static limit, and so needn't be the mean index squared. At 589 nm the three polarisations have indices of 4.46, 4.47 and 4.71, and coefficients 4πk/λ of 12, 21 and 18 per μm. The principal polarisations aren't all linear here, so their indices differ from those of linear ones, which give the birefringence. Where the polarisations differ much, a real film or powder can be far from their mean, depending on its grains' size and orientation.", "Sunlight (AM1.5G) offers 36.3 mA/cm² above the band gap of 1.28 eV, of which a film 500 nm thick on a mirror, with no reflection at its front, absorbs 29.0. With only the radiative loss of a perfect absorber with that gap, a film's efficiency would be 26.1%. That is as uncertain as the absorption near the edge.", "The shift exceeds the gap that it corrects, so the strength of the absorption near the edge is uncertain. Where that absorption is strong, the index is uncertain too, even at long wavelengths. In a magnet one shift for all transitions is crude, and those within an ion's own shell, which colour many such crystals, are missing.", "The HSE06 gap to which the spectrum is moved is itself unsure. Another state of the electrons lies only 0.8 meV per atom above the one that is taken, and has a gap of about 1.4 eV, so the shift hangs on a very small difference in energy.", "The remaining notes are on the crystal's structure and ground state.", "Against the structure on which the magnetic orders were first compared, the lowest one's relaxation strains the crystal by up to 2.0% and shifts atoms by up to 0.06 Å."]}, "run_times": {"this_property": ["HSE06 single point with band energies, 3 runs (14 atoms, 36 k-points, spin-polarised): from 6.3 min to 25 min (both of those: bands at 7 k-points) on 16 vCPUs, summing to 56 min.", "PBEsol+U single point (14 atoms, 15 k-points, spin-polarised): 22 s on 4 vCPUs (Intel Xeon).", "PBEsol+U single point (14 atoms, 15 k-points, spin-polarised): 77 s on 16 vCPUs (Intel Xeon).", "PBEsol+U search for the lowest filling of the orbitals (14 atoms, 15 k-points, spin-polarised, light settings): 17 min on 4 vCPUs (Intel Xeon).", "r²SCAN single point with independent-particle optics, 2 runs (14 atoms, 180 k-points, spin-polarised): 42 s (1 k-point for the optics, 50 empty bands) and 15 min (83 empty bands) on 16 vCPUs.", "Together these used 21 vCPU-hours.", "Of these, the runs added for an absorption spectrum used 4.2 vCPU-hours."]}}